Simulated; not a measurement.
{"formula": "CuRhO2", "space_group": "R-3m", "property": "point defect", "of": {"defect": "S on O's site"}, "method": {"name": "r²SCAN supercell at one k-point, searched from several starting structures in PBEsol, corrected for its size, and set against HSE06's band edges", "program": "VASP 6.6.1, with our DFT code for the band edges and the permittivity, and pydefect 0.10.1 for the correction"}, "notes": ["Charges from +2 to −2 were calculated, in a supercell of 72 atoms whose images lie 9.6 Å apart. There, at one mean-value k-point, away from Γ, VASP relaxed 15 defect structures with PBEsol, and then, with r²SCAN, the best at each charge that the defect held. A relaxation stops, often at its first step in the second functional, once it is predicted to gain under 4 meV more in the first or 8 meV in the second, and that gain is counted. One that runs out of steps may have up to 50 meV left. The size correction (after Kumagai and Oba) uses a static permittivity of 9.2 to 12.3 by axis.", "O₂ is taken as no richer than at 1000 K and 1 bar, and all else is at 0 K.", "An electron that might trap itself beside it wasn't sought. Only the nearest neighbours are listed, so longer bonds may be left out.", "The remaining notes are on the crystal's structure and ground state.", "r²SCAN puts Cu's and Ag's filled d levels too high, so such a compound's gap is typically 0.8 to 1.5 eV too narrow, and can close."], "values": {"host_band_gap_eV": 2.25, "stable_charges": [0], "transition_levels": [], "formation_energy_with_fermi_level_at_valence_band_top_eV": {"0": 1.22}, "formation_energy_with_fermi_level_in_mid_gap_eV": 1.22, "growth_for_these_energies": {"favours_the_defect": "most", "chemical_potentials_from_elements_at_0_K_eV": {"S": -1.08, "O": -1.56}, "in_equilibrium_with": ["elemental Cu", "solid Rh₁₇S₁₅ from the Materials Project", "solid CuSO₄ from the Materials Project"]}}, "structure": {"cell": {"a": 3.085, "c": 17.024}, "sites": [["Cu", "3a", 0, 0, 0], ["Rh", "3b", 0, 0, 0.5], ["O", "6c", 0, 0, 0.1072]], "relaxed_in": "r²SCAN", "starting_structure": "a measured one from the Crystallography Open Database"}, "ground_state": {"method": "r²SCAN", "program": "our DFT code", "energy_above_hull_meV_per_atom": 0, "magnetic_order": "none"}, "notes_on_the_results": {"notes": ["Aligned by the mean electrostatic potential, HSE06's valence-band top lies 0.80 eV below r²SCAN's, and its conduction-band bottom 0.47 eV above r²SCAN's, whose gap is 0.98 eV with the supercell's settings. Unless it is said below, a deep level stays put while those edges move, so its depth changes by that edge's shift.", "The defect is neutral at every Fermi level, with no level in the gap.", "At a charge of 0, it has 1 Cu at 1.99 Å and 3 Rh at 2.17 Å, where O had 1 Cu at 1.83 Å and 3 Rh at 2.05 Å."], "on_the_method": {"known_error": "This sort of defect wasn't checked systematically, but donors' levels deeper than 0.1 eV were 0.4 eV from measured ones on average, and anion vacancies' 0.6 eV; formation energies were 0.5 eV off for Schottky and Frenkel pairs, nearly all in halides, and a like calculation of neutral oxygen vacancies was 0.8 eV off."}}, "run_times": {"this_property": ["Our DFT code, r²SCAN single point (4 atoms, 256 k-points): 4 s on 4 vCPUs (AMD EPYC).", "Our DFT code, HSE06 single point with band energies (4 atoms, 432 k-points, bands at 4 k-points): 44 s on 16 vCPUs (AMD EPYC).", "Our DFT code, r²SCAN single point with band energies (4 atoms, 400 k-points, bands at 4 k-points): 6 s on 4 vCPUs (AMD EPYC).", "Our DFT code, r²SCAN DFPT Γ-point phonons, permittivity and Born charges with their ground state (4 atoms, 500 k-points, further k-points of its own for the field's response): 29 s on 4 vCPUs (Intel Xeon Platinum 8488C).", "pydefect, finite-size charge corrections, 12 runs: 2 to 3 s each on 4 vCPUs (AMD EPYC), summing to 27 s.", "Its runs, timed or not, include those on the perfect crystal, and any on an element, but not those behind its hull of competing phases."]}}